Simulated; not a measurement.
{"formula": "NaBr", "space_group": "Fm-3m", "property": "relaxed structure and ground state", "method": {"name": "PBEsol", "program": "dft", "in_general": "The crystal is relaxed with density functional theory in a plane-wave PAW code, using PBEsol, a GGA functional, with spin. DFT starts from a learned potential's guess (PET-MAD or PET-OMat) where that lies near the starting structure, and from the starting structure too where the guess goes far. A few collinear magnetic orders are tried wherever a moment survives, and the relaxation keeps the starting symmetry unless such an order lowers it. All this is at 0 K, for perfectly ordered crystals, without zero-point energy, spin–orbit coupling, a Hubbard U or long-range dispersion forces."}, "values": {"volume_Å3_per_atom": 26.03, "density_g_per_cm3": 3.28, "formation_energy_eV_per_atom": -1.564, "band_gap_eV": 4.07, "least_direct_gap_eV": 4.07, "magnetic_order": "none"}, "structure": {"cell": {"a": 5.927}, "sites": [["Na", "4a", 0, 0, 0], ["Br", "4b", 0.5, 0.5, 0.5]], "relaxed_in": "PBEsol", "starting_structure": "a measured one from the Crystallography Open Database", "before_relaxation": {"space_group": "Fm-3m", "cell": {"a": 5.974}, "sites": [["Na", "4a", 0, 0, 0], ["Br", "4b", 0.5, 0.5, 0.5]]}}, "measured": ["Measured at 305 K: a = 5.974 Å (Deshpande, Acta Crystallographica, 1961; COD 9007464). The relaxed volume is 2.3% smaller."], "notes_on_the_results": {"notes": ["Relaxed NaBr: space group Fm-3m, 2 atoms in the primitive cell, 26.03 Å³ per atom, 3.28 g/cm³", "Neighbours: Na has 6 Br at 2.96 Å [NaBr₆ octahedron]. Br has 6 Na at 2.96 Å.", "Formation energy: −1.564 eV per atom, from bcc Na (space group Im-3m) and solid Br₂ (space group Cmce).", "Magnetism: no moments survive from a start with parallel spins.", "Band gap (PBEsol): 4.07 eV, direct, at Γ."]}, "run_times": {"this_calculation": ["PBEsol single point, 2 runs (2 atoms): 1 s (6×6×6 k-mesh, spin-polarised) and 1 s (9×9×9 k-mesh) on 4 vCPUs (Intel Xeon).", "PBEsol relaxation (2 atoms, 6×6×6 k-mesh, 4 steps): 2 s on 4 vCPUs (Intel Xeon).", "PBEsol single point with band energies, 2 runs (2 atoms, 6×6×6 k-mesh): 1 s (bands at 45 k-points) and 1 s (bands at 2 k-points) on 4 vCPUs (Intel Xeon).", "Together these used 24 vCPU-seconds."]}}